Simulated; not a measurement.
{"formula": "C9H11ClCuN6", "space_group": "Pmn2_1", "property": "magnetic ground state among collinear orders", "method": {"name": "r²SCAN+rVV10", "program": "dft", "known_error": "On insulators without a U in our tests, it told rightly whether a magnet has a net moment or is an antiferromagnet in 124 of 135, missed measured ordered moments by 0.4 μB on average, and gave an order to 9 of 22 that really have none. Its competing phases and elements may have used one too. Put on one zero, their energies agreed within 0.13 meV per atom in nine of ten, but about one magnetic run in fifty ended in another state."}, "notes": ["The moments are spins alone, and a site's is that within a sphere whose radius is about 0.4 of its atom's shortest bond.", "A label such as N1 counts that element's sites, in the structure's order.", "r²SCAN binds monovalent Cu in halides too weakly against divalent Cu and the metal, by 0.3 to 0.5 eV for each Cu atom in our tests against measurement. So it makes the real CuCl, CuBr and CuI unstable, and halides with less Cu too stable.", "Without a U, the gap in r²SCAN+rVV10 of a compound with moments on an open d shell can be several times too narrow."], "caution": "Some of these results are doubtful; see the notes after them.", "structure": {"cell": {"a": 13.534, "b": 6.072, "c": 7.02}, "sites": [["Cu", "2a", 0, 0.1819, -0.0036], ["C", "2a", 0, 0.5679, 0.2264], ["C", "2a", 0, 0.6836, 0.9349], ["C", "2a", 0, 0.7937, 0.2285], ["C", "4b", 0.1943, 0.6948, 0.5435], ["C", "4b", 0.2079, 0.0225, 0.0961], ["C", "4b", 0.2106, 0.3614, 0.0009], ["N", "2a", 0, 0.5003, 0.0406], ["N", "2a", 0, 0.8652, 0.0432], ["N", "4b", 0.1498, 0.1838, 0.0346], ["N", "4b", 0.1977, 0.9095, 0.6039], ["H", "2a", 0, 0.4502, 0.3419], ["H", "2a", 0, 0.6846, 0.7813], ["H", "2a", 0, 0.9088, 0.3461], ["H", "4b", 0.1269, 0.6012, 0.5368], ["H", "4b", 0.1377, 1.0061, 0.6364], ["H", "4b", 0.1842, 0.8601, 0.138], ["H", "4b", 0.182, 0.5148, 0.9475], ["Cl", "2a", 0, 0.1967, 0.6348]], "relaxed_in": "r²SCAN+rVV10", "starting_structure": "a measured one from the Crystallography Open Database"}, "values": {"magnetic_order": "antiferromagnetic", "kind_of_order_is_decided_in_this_method": true, "net_moment_μB_per_formula_unit": 0.0, "site_moments_μB": {"Cu": [0.65, -0.65], "N1": [0.05, -0.05], "N2": [0.05, -0.05], "N3": [0.05, -0.05]}, "list_of_orders": [{"order": "the ground state's order (spins opposed in all of the Cu–Cu pairs at 6.07 Å, none at 7.03 Å and all at 7.94 Å)", "energy_meV_per_magnetic_atom": -13.6}, {"order": "spins opposed in all of the Cu–Cu pairs at 6.07 Å, all at 7.03 Å and half at 7.94 Å", "energy_meV_per_magnetic_atom": -13.6}, {"order": "spins opposed in all of the Cu–Cu pairs at 6.07 Å, none at 7.03 Å and none at 7.94 Å", "energy_meV_per_magnetic_atom": -13.6}, {"order": "spins opposed in all of the Cu–Cu pairs at 6.07 Å, none at 7.03 Å and half at 7.94 Å", "energy_meV_per_magnetic_atom": -13.6}, {"order": "parallel spins", "energy_meV_per_magnetic_atom": 0}]}, "ground_state": {"method": "r²SCAN+rVV10", "program": "dft", "energy_above_hull_meV_per_atom": 191}, "notes_on_the_results": {"notes": ["By their coarse meshes of k-points, the list's energies can be several meV off.", "Its volume ends 5% smaller than in the measured structure from which it began. The calculation leaves out thermal and zero-point expansion.", "Spins are opposed in all of the Cu–Cu pairs at 6.07 Å and in none at 7.02 Å. The spins form (010) layers 2.2 to 3.9 Å apart, two up and two down. With its spins parallel, the net moment is 1.00 μB per formula unit, which counts the spin outside the spheres too.", "This is the lowest state found from nine collinear starts. The list's distances and energies, per Cu, are from rougher runs with fewer k-points, on the structure relaxed from parallel spins. With the two compared states relaxed and with the full k-points, this state lies 13.9 meV per Cu below parallel spins. The list leaves out further states, from 0.0 up."]}}